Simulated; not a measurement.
{"formula": "Y5Au4Zn", "space_group": "P4/mmm", "property": "optical response and colour of a metal", "method": {"name": "r²SCAN", "program": "dft", "known_error": "In our tests on 21 metals, its reflectance near 633 nm missed the measured one by 4 percentage points in the median, but by 19 to 28 in copper, TiN and AuAl₂, and in an earlier test by 38 in VN."}, "notes": ["The spectrum is that of independent particles, without local fields or spin–orbit coupling. The free electrons' damping isn't calculated, but taken as 0.1 eV. The transitions between bands are smeared by 0.1 eV, and their lifetimes, which would smooth peaks and dips, are left out.", "A reflectance is a flat surface's at normal incidence, and the colour is that of its mirror reflection in daylight. They and ε are means over polarisations. The film is free-standing and has that mean ε, and the sunlight is AM1.5G. The sphere is far smaller than the wavelength, and a value for a range is a mean over photon energy. The dip is the lowest clear local minimum from 390 to 750 nm, and its place is only rough.", "r²SCAN puts the filled d bands of Au too high, so any transitions from them begin too low, in a true metal by some tenths of an eV.", "The lowest plasmon is taken as the first energy at which ε₁ rises through zero with an ε₂ under 2, or under 5 if that zero is sharp. The strongest peak of energy loss can lie far higher. Over 8 eV ε₁ often grazes zero, so the plasmon can be many eV wide, and another zero could have counted. Its energy hasn't been tested against measurement."], "structure": {"cell": {"a": 3.594, "c": 17.764}, "sites": [["Y", "1a", 0, 0, 0], ["Y", "2g", 0, 0, 0.2008], ["Y", "2g", 0, 0, 0.4011], ["Au", "2h", 0.5, 0.5, 0.1008], ["Au", "2h", 0.5, 0.5, 0.3036], ["Zn", "1d", 0.5, 0.5, 0.5]], "relaxed_in": "r²SCAN", "starting_structure": "a calculated one from the Alexandria database"}, "values": {"unscreened_plasma_energy_of_free_electrons_eV": 4.57, "least_unscreened_plasma_energy_over_polarisations_eV": 3.93, "polarisation_of_plasmon_and_onset": "across c", "lowest_plasmon_eV": 12.16, "interband_onset_eV": null, "reflectance_percent": {"450 nm": 36, "550 nm": 42, "633 nm": 47, "650 nm": 49}, "permittivity_at_633_nm": {"ε1": -2.7, "ε2": 8.6}, "dip_in_reflectance": {"wavelength_nm": 410, "reflectance_percent": 33}, "interband_ε2": {"0.5 eV": 60, "0.75 eV": 57, "1 eV": 30, "1.25 eV": 15, "1.5 eV": 9.6, "2 eV": 8.4, "3 eV": 7.4, "5 eV": 6.4}, "plasmonic_quality_−ε1/ε2_at_633_nm": 0.31, "colour_CIELAB": {"L*": 71, "a*": 1, "b*": 8, "C*": 8}, "sunlight_absorbed_by_an_opaque_piece_percent": 40, "daylight_through_a_10_nm_film_percent": 45, "width_of_hyperbolic_range_eV": 0.0, "absorption_of_a_small_sphere_in_water_um2_per_um3": {"400 to 700 nm": 27, "700 to 1350 nm": 7.4}, "mean_interband_ε2_from_800_to_2500_nm": 33}, "ground_state": {"method": "r²SCAN", "program": "dft", "energy_above_hull_meV_per_atom": 30, "magnetic_order": "none"}, "notes_on_the_results": {"notes": ["The free electrons' plasma energy is 4.57 eV (4.8 across c and 3.9 along c). The plasmon is given for light polarised across c, where the crystal conducts best. That polarisation's ε₁ first rises through zero at 2.60 eV, but with an ε₂ of 7.9 that is too damped to count as a plasmon. The lowest zero that is sharp, or has little loss, is the plasmon at 12.16 eV.", "Up to 8 eV, the mean ε₂ of the transitions between bands has local peaks of 9.6 at 3.7 eV and 7.3 at 5.7 eV. For light polarised across c, the ε₂ of the transitions between bands is already over 1 at 0.3 eV, the lowest energy that is looked at, so no onset is given. A clear window, in which it stays under 1 just above the plasmon, is looked for only where the plasmon lies under 5 eV.", "The absorption of a small sphere of it in water has no strong, clear peak between 0.5 and 5 eV, but rises to 63 μm² per μm³ by 5 eV. The sphere's plasmon needs ε₁ near −3.5 and a small ε₂.", "From 4.64 eV to 4.85 eV, ε₁ is negative for one polarisation and positive for another, and that is the widest of several such stretches. But to count as hyperbolic it has to be larger in size than ε₂ in both, and no such range is 0.05 eV wide. Within that stretch it comes nearest at 4.74 eV, where ε is 0.24 + 6.7i across c and −0.22 + 6.6i along c."]}, "run_times": {"this_property": ["r²SCAN single point with independent-particle optics (10 atoms, 288 k-points, 167 bands, k·p interpolation between the k-points): 1.7 min on 4 vCPUs (AMD EPYC)."]}}